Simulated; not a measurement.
{"formula": "NaYI4", "space_group": "P2/m", "property": "spin–orbit splittings at the band edges", "method": {"name": "r²SCAN with spin–orbit coupling", "program": "dft", "known_error": "In our tests on 11 semiconductors with no atom heavier than tellurium, r²SCAN's split-off energies were typically 5% under the measured ones (in Carrier and Wei, arXiv:cond-mat/0403409), while its gaps are usually too narrow, and its spin splittings have had only one test against measurement (Sakano et al., arXiv:1205.3005)."}, "notes": ["The bands, and so the gap, were made self-consistent with spin–orbit coupling, with no atom moved.", "The crystal has an inversion, which with time reversal keeps every level twofold, so no band's spins are split.", "The remaining notes are on the crystal's structure and ground state.", "The gap of a halide in r²SCAN+rVV10 is typically 25 to 35% too narrow, by our tests.", "With spin–orbit coupling a gap in r²SCAN+rVV10 is usually too narrow, so it needn't be nearer the real one than the gap without."], "caution": "Some of these results are doubtful; see the notes after them.", "values": {"r²SCAN_gap_without_the_coupling_eV": 2.68, "r²SCAN_gap_with_the_coupling_eV": 2.36, "valence_top_at": "Γ", "conduction_bottom_at": "Γ", "valence_spin_splitting_meV": 0, "valence_spin_splitting_coefficient_α_eV_Å": 0, "conduction_spin_splitting_meV": 0, "conduction_spin_splitting_coefficient_α_eV_Å": 0}, "structure": {"cell": {"a": 6.921, "b": 4.395, "c": 7.709, "beta": 90.09}, "sites": [["Na", "1a", 0, 0, 0], ["Y", "1f", 0, 0.5, 0.5], ["I", "2m", 0.2556, 0, 0.6567], ["I", "2n", 0.2515, 0.5, 0.1848]], "relaxed_in": "r²SCAN+rVV10", "starting_structure": "a calculated one from the Alexandria database"}, "ground_state": {"method": "r²SCAN+rVV10", "program": "dft", "energy_above_hull_meV_per_atom": 15, "magnetic_order": "none"}, "notes_on_the_results": {"notes": ["Without the coupling, the valence edge at Γ has three levels within 221 meV. With it, the second pair of levels there lies 129 meV lower than the first, and the third 458 meV lower. The closest fit to one threefold level has a split-off energy of 347 meV. That doesn't count as a value, since without the coupling another level lies only 70 meV beyond them, and may be among those pairs.", "Without the coupling, the conduction edge isn't a threefold level that lies clear of the other bands, so it gets no split-off energy.", "The remaining notes are on the crystal's structure and ground state.", "Learned potentials relaxed some other structures of this formula and put them higher, and DFT didn't calculate them, so one may still be lower."]}, "run_times": {"this_property": ["r²SCAN single point, 2 runs (6 atoms): 14 s (48 k-points) and 30 s (168 k-points) on 4 vCPUs (Intel Xeon).", "r²SCAN single point with band energies, 2 runs (6 atoms, 48 k-points): 18 s (bands at 21 k-points) and 39 s (bands at 94 k-points) on 4 vCPUs (Intel Xeon).", "r²SCAN+SOC single point with band energies (6 atoms, 48 k-points, with a search for the band edges over many further k-points): 8 s on 16 vCPUs (AMD EPYC).", "Together these used 8.9 vCPU-minutes."]}}